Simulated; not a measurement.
{"formula": "Tl3Bi2Cl9", "space_group": "P321", "property": "spin–orbit splittings at the band edges", "method": {"name": "r²SCAN with spin–orbit coupling", "program": "dft", "known_error": "In our tests on 11 semiconductors with no atom heavier than tellurium, r²SCAN's split-off energies were typically 5% under the measured ones (in Carrier and Wei, arXiv:cond-mat/0403409), while its gaps are usually too narrow, and its spin splittings have had only one test against measurement (Sakano et al., arXiv:1205.3005)."}, "notes": ["The bands, and so the gap, were made self-consistent with spin–orbit coupling, with no atom moved.", "Coordinates of k are in the reciprocal axes of the conventional cell.", "The remaining notes are on the crystal's structure and ground state.", "Without spin–orbit coupling, the gap in r²SCAN+rVV10 of a compound of Pb, Bi or Po can be far wider than the real one, as it is in PbTe and Bi₂Te₃.", "With spin–orbit coupling a gap in r²SCAN+rVV10 is usually too narrow, so it needn't be nearer the real one than the gap without."], "caution": "The crystal's structure or ground state is in some doubt; see the notes after the results.", "structure": {"cell": {"a": 7.349, "c": 9.365}, "sites": [["Tl", "1a", 0, 0, 0], ["Tl", "2d", "1/3", "2/3", 0.3816], ["Bi", "2d", "1/3", "2/3", 0.8136], ["Cl", "3e", 0.426, 0, 0], ["Cl", "6g", 0.1278, 0.7956, 0.6589]], "relaxed_in": "r²SCAN+rVV10", "starting_structure": "a calculated one, made by putting other elements into a structure from the Materials Project or the Crystallography Open Database and relaxing it with the learned potential PET-OMat"}, "values": {"r²SCAN_gap_without_the_coupling_eV": 3.49, "r²SCAN_gap_with_the_coupling_eV": 2.35, "valence_top_at": "Γ", "conduction_bottom_at": "near k = (0, 0.02, 0.46)", "valence_spin_splitting_meV": 0, "valence_spin_splitting_coefficient_α_eV_Å": "under 0.05", "conduction_spin_splitting_meV": 19, "conduction_spin_splitting_coefficient_α_eV_Å": 0.29}, "ground_state": {"method": "r²SCAN+rVV10", "program": "dft", "energy_above_hull_meV_per_atom": 57, "magnetic_order": "none"}, "notes_on_the_results": {"notes": ["Without the coupling, neither edge is a threefold level that lies clear of the other bands, so no split-off energy is given.", "Spins at the valence edge: the band's two branches lie within 1 meV of each other. Near Γ they have no splitting that is linear in k, or one with a coefficient under 0.05 eV Å. The fit gives about 0.026, which is too small to be resolved here.", "Spins at the conduction edge: the band's two branches lie 19 meV apart. The edge lies 0.035 Å⁻¹ from A, where time reversal makes them meet, and 3.8 meV lower than the band there. Near A they part by 2αk, with a linear coefficient α of 0.29 eV Å along [0 0 1] and 0.23 across it. The spins point towards the point or away from it, in a radial pattern. Their component along any one axis makes up at most 77% of their squared length, with each direction of k weighted by its splitting squared. But the spin–orbit field that splits the branches keeps less to one axis than the spins do, since they follow it more fully along some axes than along others. The field's share, which is the largest α² over the sum of α² along α's three principal axes, is 44%, and counts as the overall share. Rashba's pattern makes up 0% of the spins' squared length, with the same weights.", "The remaining notes are on the crystal's structure and ground state.", "The crystal's relaxation moved far from the starting structure."]}, "run_times": {"this_property": ["r²SCAN single point, 2 runs (14 atoms): 8 s (18 k-points) and 15 s (100 k-points) on 4 vCPUs (AMD EPYC).", "r²SCAN single point with band energies, 3 runs (14 atoms, 18 k-points): from 12 s (bands at 14 k-points) to 32 s (bands at 24 k-points) on 4 vCPUs, summing to 71 s.", "r²SCAN+SOC single point with band energies (14 atoms, 18 k-points, with a search for the band edges over many further k-points): 32 s on 16 vCPUs (AMD EPYC).", "Together these used 15 vCPU-minutes."]}}